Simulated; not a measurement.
{"formula": "AgMoAsO6", "space_group": "P-31c", "property": "electric field gradients and quadrupole couplings", "method": {"name": "r²SCAN", "program": "dft", "known_error": "In our tests on 74 crystals, 83 quadrupole couplings of various elements lay typically 10% from the measured ones, and within 25% four times in five, though small ones can be far off."}, "notes": ["The gradients are for atoms at rest. Vzz is the tensor's principal value of largest size. A coupling is the size of eQVzz/h, for the isotope's tabulated quadrupole moment Q (Stone, IAEA, INDC(NDS)-0833, 2021).", "The remaining notes are on the crystal's structure and ground state.", "r²SCAN puts Cu's and Ag's filled d levels too high, so such a compound's gap is typically 0.8 to 1.5 eV too narrow, and can close."], "caution": "The crystal's structure or ground state is in some doubt; see the notes after the results.", "values": {"sites": {"Ag": {"Vzz_1e21_V_per_m2": 0.46, "asymmetry": 0.0}, "Mo": {"Vzz_1e21_V_per_m2": 6.03, "asymmetry": 0.0, "isotope": "95Mo", "quadrupole_coupling_size_MHz": 3.21, "highest_NQR_line_MHz": 0.962}, "As": {"Vzz_1e21_V_per_m2": -0.7, "asymmetry": 0.0, "Vzz_axis": "along c", "isotope": "75As", "quadrupole_coupling_size_MHz": 5.24, "highest_NQR_line_MHz": 2.62}, "O": {"Vzz_1e21_V_per_m2": 6.69, "asymmetry": 0.71, "isotope": "17O", "quadrupole_coupling_size_MHz": 4.14, "highest_NQR_line_MHz": 1.15}}}, "structure": {"cell": {"a": 5.046, "c": 10.106}, "sites": [["Ag", "2b", 0, 0, 0], ["Mo", "2c", "1/3", "2/3", 0.25], ["As", "2d", "2/3", "1/3", 0.25], ["O", "12i", 0.0126, 0.3906, 0.6471]], "relaxed_in": "r²SCAN", "starting_structure": "a calculated one from the Alexandria database"}, "ground_state": {"method": "r²SCAN", "program": "dft", "energy_above_hull_meV_per_atom": 99, "magnetic_order": "none"}, "notes_on_the_results": {"notes": ["By Löwdin's projections, As's p orbital along the axis of Vzz holds 0.64 electrons, and the two across it 0.65 each on average. These counts move charge from anions to cations, so they compare only between sites with like neighbours, and to about 0.03 electron. In our tests an imbalance of under 0.2 electron followed the gradient poorly.", "The remaining notes are on the crystal's structure and ground state.", "Another structure of this formula, one from the Materials Project in space group P2_12_12_1, lies 99 meV per atom below the crystal."]}, "run_times": {"this_property": ["r²SCAN single point with electric field gradients, 2 runs (18 atoms): 4 s (500 k-points) and 22 s (1,183 k-points) on 16 vCPUs.", "r²SCAN single point (18 atoms, 500 k-points): 20 s on 16 vCPUs (Intel Xeon).", "Together these used 12 vCPU-minutes."]}}